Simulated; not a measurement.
{"formula": "Ca2IrAgN", "space_group": "P4/mmm", "property": "plasma frequency and Fermi velocity", "method": {"name": "r²SCAN", "program": "The DFT code and BoltzTraP2 26.3.1", "known_error": "In our tests on 28 metals, its plasma frequencies missed the measured ones by 13% in the median and were mostly too high, most of all in the magnets Fe and FeSn, at 1.7 and 2.6 times the measured."}, "notes": ["BoltzTraP2 interpolated the bands from 495 irreducible k-points. The sums over the Fermi surface are at 300 K, without spin–orbit coupling. The plasma frequency is Drude's, unscreened. All electrons are taken to have one mean free path λ, which isn't calculated. Correlations that make electrons heavier are left out."], "structure": {"cell": {"a": 5.053, "c": 3.767}, "sites": [["Ca", "2e", 0, 0.5, 0.5], ["Ir", "1a", 0, 0, 0], ["Ag", "1c", 0.5, 0.5, 0], ["N", "1b", 0, 0, 0.5]], "relaxed_in": "r²SCAN", "starting_structure": "a calculated one from the Open Quantum Materials Database"}, "values": {"plasma_frequency_eV": 4.78, "rms_fermi_velocity_1e5_m_per_s": 6.9, "resistivity_times_mean_free_path_1e-16_ohm_m2": 15.6, "lowest_plasma_frequency_eV": 2.98, "highest_plasma_frequency_eV": 7.14, "resistivity_times_mean_free_path_along_best_axis_1e-16_ohm_m2": 7.36, "resistivity_times_mean_free_path_along_worst_axis_1e-16_ohm_m2": 35.7}, "ground_state": {"method": "r²SCAN", "program": "dft", "energy_above_hull_meV_per_atom": 5, "magnetic_order": "none"}, "notes_on_the_results": {"notes": ["The plasma frequency is 2.98 eV in the ab plane and 7.14 along c, with a root mean square of 4.78. On their own k-mesh, these sums have 0.35 states per eV and atom at the Fermi level.", "The resistivity times λ is 35.7 × 10⁻¹⁶ Ω m² in the ab plane and 7.36 along c, with a harmonic mean of 15.6."]}, "run_times": {"this_property": ["r²SCAN single point with band energies, 4 runs (5 atoms, 448 k-points): from 10 s (bands at 90 k-points) to 28 s (bands at 320 k-points) on 4 vCPUs (AMD EPYC), summing to 67 s.", "r²SCAN single point with band energies (5 atoms, 448 k-points, bands at 495 k-points): 6 s on 16 vCPUs (AMD EPYC).", "BoltzTraP2, band interpolation and Boltzmann transport, 3 runs (5 atoms, 5 bands): from 8 s (195 irreducible k-points) to 11 s (90 irreducible k-points) on 4 vCPUs (AMD EPYC), summing to 28 s.", "Together these used 7.9 vCPU-minutes."]}}